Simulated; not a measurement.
{"material": "amorphous SiO₂/largely crystalline HfO₂ with an oxide layer of 75% Ca and 25% Sc", "family": "dipole layers between amorphous silica and largely crystalline hafnia", "design": {"dopant": "Ca", "codopant": "Sc", "share": 25}, "added_cations_1e14_per_cm2": {"Ca": 5.44, "Sc": 1.81}, "method": "Learned potentials made this structure. NEP89 quenched the two films, and PET-MAD relaxed them, and then, with every mass set to 25 u, melted the middle of the stack at 5000 K, held it at 3200 K for 4.5 ps, cooled it to 1400 K in 9 ps and then to 100 K, and relaxed it. r²SCAN at 500 eV (PAW, Γ point, dipole correction) then relaxed it for up to 12 steps, towards 0.12 eV/Å. Atoms tagged 0 stayed where the potentials put them, and those tagged 2 moved as one body. The undoped stacks' and crystalline oxides' values were calculated beforehand in the DFT code, with the same PAW files. A threshold shift is the vacuum step of a blank, which is the same stack with a layer of HfO₂, less this stack's.", "check_against_measurements": "This method missed its check: for six elements, differences between mean shifts were 0.32 V off, where 0.25 was allowed and predicting no change gives 0.44. That supports a large change's direction, and not its size. The other quantities are unchecked. No measured shift was compared for Ca. Measured with Sc alone, in other stacks: −0.05 V for a whole film of its oxide, with fixed charge taken out (Adachi et al., ECS Transactions 11(4), 157, 2007).", "limits": "There is no silicon channel, gate metal or fixed charge, and the layer was put at the interface by hand. The potentials have no explicit long-range electrostatics. PET-MAD's energies favour large dipoles more than r²SCAN's do, so it probably exaggerates differences between layers. The slab's free faces can set its gap. The melt's height is fixed by an assumed volume for each oxide, which the added thickness mostly repeats.", "note": "This is one small glass. Its step scatters from glass to glass by 0.6 to 1.2 V, depending on the layer, so only the mean of many is a prediction. A state's shares are as the DFT code divides it among the atoms, and another division would give other shares.", "zero_of_the_shifts": "The blank only adds HfO₂ to HfO₂, which should shift nothing, yet its vacuum step lies 0.26 ± 0.05 V from that of the stack with no layer, for an unknown cause. So the zero of these shifts is unsure by about that much, and those from the blank were mostly more negative than the measured ones.", "threshold_shift_of_all_cells_V": {"mean": -0.64, "standard_error": 0.078, "cells": 128, "mean_from_the_stack_with_no_layer": -0.376}, "r2SCAN": {"vacuum_step_hafnia_less_silica_eV": -1.628, "slab_gap_eV": 3.858, "highest_filled_state_shares": {"O": 0.94, "Si": 0.04, "Hf": 0.0, "Ca": 0.02, "Sc": 0.0}, "lowest_empty_state_shares": {"O": 0.37, "Si": 0.0, "Hf": 0.63, "Ca": 0.0, "Sc": 0.0}, "threshold_shift_V": 0.332, "largest_force_left_eV_per_angstrom": 0.116, "dopants": {"Ca": {"effective_coordination_number": 4.49, "oxygen_bond_angstrom": 2.297, "share_of_its_oxygens_on_Si": 0.36, "share_of_its_oxygens_on_Hf": 0.72}, "Sc": {"effective_coordination_number": 4.4, "oxygen_bond_angstrom": 2.003, "share_of_its_oxygens_on_Si": 0.44, "share_of_its_oxygens_on_Hf": 0.56}}, "Si_O_Si_bridges": 43, "oxygens_on_one_Si": 10, "O_O_bonds": 0}, "structure_from_the_learned_potentials": {"cell_angstrom": [10.5, 10.5, 29.0], "elements": "O O Si O O O O Si O O O Si O O O Si O Si Si O O O O O O O Si O Si Si O O O Si O O Si O Si O Si O O O O Si O O Si O Si O O O O Si O O Si O O Si Si O O Si Si O Si Si O O O O Hf O O O O O O O O O Hf Hf O Hf Hf O O Hf O Hf O O O Hf O Hf Hf O O O O O O Hf Hf O O O Hf Hf O O Hf O Hf O O Hf O O O Hf O O O O Hf Hf O Hf O O O Hf O O O O Hf Hf O O Ca Ca O Ca O O Ca O Sc Sc Ca O Ca O O", "tags": "10001001100001100100101100100110101011111001100111110011100001001111001122121112221222121112211211212121222122111212121122221221111222112111212111111111111111111", "positions_angstrom": [[6.443, 9.072, 10.083], [10.329, 9.98, 5.62], [3.38, 1.358, 6.323], [6.757, 5.049, 8.516], [0.737, 9.339, 10.134], [6.169, 8.656, 5.819], [4.841, 9.188, 8.002], [3.752, 8.966, 11.828], [3.951, 2.312, 13.294], [3.032, 5.545, 5.394], [8.821, 7.913, 5.696], [7.364, 7.682, 6.363], [7.902, 3.769, 6.548], [8.32, 7.323, 10.345], [3.48, 1.846, 10.688], [0.332, 0.782, 6.438], [10.494, 8.426, 7.728], [4.297, 2.054, 9.291], [10.331, 9.633, 8.817], [9.469, 2.91, 8.544], [9.216, 4.863, 10.649], [4.723, 3.605, 9.144], [3.143, 4.146, 15.587], [5.469, 0.904, 9.44], [10.488, 4.592, 6.84], [1.016, 7.548, 5.429], [10.077, 3.724, 9.841], [3.54, 8.05, 6.057], [9.413, 3.357, 6.983], [4.96, 6.22, 12.12], [7.625, 0.881, 12.638], [0.295, 0.471, 8.041], [1.138, 3.958, 12.859], [10.304, 8.426, 6.098], [4.842, 7.875, 12.297], [1.853, 0.997, 6.002], [0.763, 8.468, 11.496], [5.294, 5.866, 10.569], [3.207, 1.388, 12.227], [7.435, 2.711, 14.482], [0.531, 2.567, 12.411], [9.912, 2.078, 6.116], [6.963, 6.157, 6.059], [6.697, 3.642, 10.856], [0.865, 4.577, 9.304], [3.625, 4.202, 6.161], [1.872, 6.428, 7.56], [2.274, 8.36, 12.143], [7.756, 8.464, 9.389], [3.873, 9.368, 10.287], [5.922, 4.524, 9.82], [10.466, 2.58, 10.888], [3.558, 1.579, 7.93], [3.666, 2.724, 5.471], [3.641, 5.551, 12.66], [5.168, 9.811, 9.428], [3.802, 10.374, 12.636], [4.324, 0.111, 5.856], [2.386, 6.914, 6.076], [5.187, 4.408, 6.528], [7.48, 7.823, 7.962], [9.248, 6.355, 11.232], [4.714, 9.126, 6.4], [2.556, 3.998, 7.384], [0.013, 9.12, 12.764], [7.428, 6.485, 13.825], [8.426, 1.596, 13.821], [1.61, 1.338, 12.438], [6.7, 4.818, 6.905], [1.29, 4.928, 7.796], [0.25, 6.962, 11.201], [8.795, 9.702, 9.296], [6.376, 5.678, 23.541], [1.126, 8.432, 21.781], [2.598, 5.138, 17.184], [1.118, 5.704, 21.589], [1.344, 6.825, 17.572], [0.462, 1.669, 18.143], [2.82, 7.154, 19.657], [4.63, 8.434, 21.769], [4.629, 0.459, 21.584], [6.377, 0.428, 23.537], [8.401, 10.201, 17.368], [2.874, 5.68, 23.535], [9.879, 9.552, 22.078], [8.124, 1.715, 23.174], [1.528, 4.529, 18.872], [8.125, 6.964, 23.171], [1.057, 0.3, 19.477], [8.904, 2.44, 16.787], [8.094, 5.662, 15.032], [4.626, 1.717, 23.168], [4.625, 3.183, 21.778], [4.765, 0.087, 19.369], [8.628, 4.93, 17.638], [9.876, 8.117, 23.606], [4.012, 6.742, 17.354], [7.164, 1.11, 16.675], [6.374, 8.119, 23.593], [4.701, 6.397, 19.3], [4.626, 6.969, 23.162], [1.3, 0.391, 15.211], [6.374, 2.869, 23.602], [6.375, 1.256, 18.58], [1.122, 3.18, 21.778], [9.873, 5.675, 23.541], [8.132, 8.429, 21.78], [10.245, 0.214, 16.451], [9.871, 4.299, 22.071], [9.873, 2.867, 23.598], [6.446, 4.349, 19.902], [9.777, 4.414, 19.914], [8.104, 5.643, 19.441], [2.873, 4.3, 22.071], [9.571, 7.052, 19.325], [2.879, 8.119, 23.592], [2.724, 8.44, 17.71], [9.879, 0.427, 23.55], [10.261, 3.575, 17.981], [2.956, 8.744, 15.714], [2.874, 2.868, 23.598], [2.879, 9.552, 22.067], [8.132, 0.453, 21.593], [4.627, 5.704, 21.585], [6.609, 6.938, 19.002], [1.124, 1.716, 23.17], [2.88, 0.428, 23.535], [8.675, 0.46, 14.976], [3.848, 1.858, 18.847], [6.255, 9.523, 20.068], [5.409, 3.064, 18.673], [6.376, 4.3, 22.072], [8.123, 3.176, 21.778], [1.123, 6.966, 23.17], [4.536, 9.3, 17.885], [6.126, 3.205, 16.848], [8.123, 5.703, 21.589], [0.916, 6.307, 19.568], [0.644, 4.467, 16.486], [10.027, 9.785, 20.009], [1.122, 0.457, 21.589], [1.11, 9.692, 17.784], [6.383, 9.552, 22.067], [1.329, 8.847, 14.486], [5.586, 0.456, 15.732], [2.827, 9.84, 19.868], [6.083, 2.64, 12.595], [10.095, 6.505, 16.017], [4.081, 4.631, 18.646], [8.144, 8.95, 19.174], [6.972, 7.933, 14.351], [10.245, 8.789, 15.632], [3.517, 1.72, 15.415], [6.195, 5.712, 13.094], [7.76, 3.986, 16.017], [2.268, 5.086, 13.933], [8.31, 9.321, 13.23], [1.324, 6.789, 14.528], [5.251, 8.741, 15.707], [8.655, 6.635, 12.728], [9.841, 2.224, 13.436]]}, "structure_after_r2SCAN": {"cell_angstrom": [10.5, 10.5, 29.0], "elements": "O O Si O O O O Si O O O Si O O O Si O Si Si O O O O O O O Si O Si Si O O O Si O O Si O Si O Si O O O O Si O O Si O Si O O O O Si O O Si O O Si Si O O Si Si O Si Si O O O O Hf O O O O O O O O O Hf Hf O Hf Hf O O Hf O Hf O O O Hf O Hf Hf O O O O O O Hf Hf O O O Hf Hf O O Hf O Hf O O Hf O O O Hf O O O O Hf Hf O Hf O O O Hf O O O O Hf Hf O O Ca Ca O Ca O O Ca O Sc Sc Ca O Ca O O", "tags": "10001001100001100100101100100110101011111001100111110011100001001111001122121112221222121112211211212121222122111212121122221221111222112111212111111111111111111", "positions_angstrom": [[6.43, 9.068, 10.077], [10.329, 9.98, 5.62], [3.38, 1.358, 6.323], [6.757, 5.049, 8.516], [0.751, 9.329, 10.128], [6.169, 8.656, 5.819], [4.841, 9.188, 8.002], [3.745, 8.936, 11.82], [4.076, 2.33, 13.142], [3.032, 5.545, 5.394], [8.821, 7.913, 5.696], [7.364, 7.682, 6.363], [7.902, 3.769, 6.548], [8.283, 7.294, 10.377], [3.346, 1.852, 10.638], [0.332, 0.782, 6.438], [10.494, 8.426, 7.728], [4.246, 2.068, 9.299], [10.331, 9.633, 8.817], [9.469, 2.91, 8.544], [9.215, 4.824, 10.631], [4.723, 3.605, 9.144], [3.17, 3.995, 15.579], [5.399, 0.892, 9.554], [10.488, 4.592, 6.84], [1.016, 7.548, 5.429], [10.091, 3.684, 9.852], [3.54, 8.05, 6.057], [9.413, 3.357, 6.983], [4.935, 6.191, 12.096], [7.764, 0.561, 12.703], [0.295, 0.471, 8.041], [1.088, 3.876, 12.82], [10.304, 8.426, 6.098], [4.834, 7.856, 12.323], [1.853, 0.997, 6.002], [0.754, 8.415, 11.456], [5.286, 5.856, 10.547], [3.19, 1.389, 12.197], [7.321, 2.506, 14.397], [0.479, 2.473, 12.427], [9.912, 2.078, 6.116], [6.963, 6.157, 6.059], [6.716, 3.615, 10.827], [0.882, 4.533, 9.303], [3.625, 4.202, 6.161], [1.872, 6.428, 7.56], [2.261, 8.333, 12.156], [7.75, 8.443, 9.406], [3.84, 9.271, 10.262], [5.927, 4.518, 9.818], [10.423, 2.507, 10.895], [3.558, 1.579, 7.93], [3.666, 2.724, 5.471], [3.577, 5.587, 12.607], [5.137, 9.781, 9.443], [3.85, 10.383, 12.55], [4.324, 0.111, 5.856], [2.386, 6.914, 6.076], [5.187, 4.408, 6.528], [7.48, 7.823, 7.962], [9.232, 6.308, 11.231], [4.714, 9.126, 6.4], [2.556, 3.998, 7.384], [-0.011, 8.964, 12.752], [7.407, 6.256, 13.827], [8.427, 1.42, 13.884], [1.614, 1.294, 12.501], [6.7, 4.818, 6.905], [1.29, 4.928, 7.796], [0.237, 6.916, 11.141], [8.798, 9.677, 9.304], [6.23, 5.163, 23.548], [0.979, 7.917, 21.787], [2.46, 4.761, 17.244], [0.971, 5.189, 21.596], [1.262, 6.468, 17.608], [0.247, 1.216, 18.142], [2.796, 6.767, 19.74], [4.483, 7.919, 21.775], [4.482, -0.056, 21.59], [6.23, -0.087, 23.543], [8.336, 9.718, 17.38], [2.727, 5.164, 23.542], [9.732, 9.037, 22.085], [7.978, 1.2, 23.18], [1.309, 4.232, 18.982], [7.978, 6.449, 23.177], [0.923, -0.15, 19.472], [8.557, 2.226, 16.949], [8.017, 5.302, 14.964], [4.479, 1.202, 23.174], [4.478, 2.668, 21.785], [4.635, -0.343, 19.39], [8.559, 4.67, 17.584], [9.729, 7.602, 23.612], [3.936, 6.333, 17.454], [7.183, 0.696, 16.824], [6.227, 7.604, 23.599], [4.618, 5.909, 19.377], [4.479, 6.454, 23.169], [1.171, -0.134, 15.157], [6.227, 2.354, 23.609], [6.248, 0.87, 18.645], [0.975, 2.665, 21.784], [9.726, 5.16, 23.548], [7.985, 7.914, 21.787], [10.24, -0.326, 16.444], [9.724, 3.784, 22.077], [9.726, 2.352, 23.605], [6.267, 3.935, 19.907], [9.469, 3.739, 19.919], [8.014, 5.175, 19.452], [2.726, 3.785, 22.077], [9.469, 6.574, 19.508], [2.733, 7.603, 23.598], [2.719, 8.046, 17.645], [9.733, -0.089, 23.556], [10.101, 3.163, 18.024], [2.897, 8.298, 15.672], [2.727, 2.353, 23.604], [2.732, 9.036, 22.074], [7.985, -0.062, 21.599], [4.48, 5.189, 21.592], [6.51, 6.48, 19.064], [0.978, 1.2, 23.176], [2.734, -0.088, 23.541], [8.712, 0.353, 15.101], [3.7, 1.444, 18.976], [6.098, 9.038, 20.064], [5.23, 2.641, 18.718], [6.229, 3.785, 22.079], [7.976, 2.66, 21.785], [0.976, 6.451, 23.176], [4.457, 9.026, 17.781], [5.81, 2.861, 16.832], [7.977, 5.188, 21.596], [0.894, 6.045, 19.639], [0.602, 4.019, 16.554], [9.925, 9.288, 20.005], [0.975, -0.058, 21.596], [1.046, 9.237, 17.79], [6.236, 9.037, 22.074], [1.274, 8.455, 14.42], [5.707, 0.171, 15.658], [2.707, 9.399, 19.87], [6.213, 2.134, 12.219], [10.031, 6.042, 15.976], [3.881, 4.179, 18.697], [8.012, 8.463, 19.203], [6.975, 7.664, 14.474], [10.086, 8.347, 15.504], [4.236, 1.945, 15.327], [6.145, 5.629, 13.042], [7.493, 3.707, 16.037], [2.331, 4.869, 13.889], [8.414, 9.069, 13.546], [1.255, 6.417, 14.526], [5.171, 8.528, 15.58], [8.653, 6.51, 12.753], [9.808, 2.12, 13.474]]}, "run_times": ["melt and quench of 2 cells with the learned potential PET-MAD, 64 runs (161 atoms): 2,062 to 7,058 s each on 4 vCPUs (AMD EPYC, Intel Xeon).", "r²SCAN relaxation, 128 runs (161 atoms): 92 to 856 s each on 16 vCPUs (AMD EPYC, Intel Xeon).", "HSE06 single point, 4 runs (161 atoms): 427 to 442 s each on 16 vCPUs (AMD EPYC)."]}